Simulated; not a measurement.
{"formula": "Rb5Ce2Cl12", "space_group": "C2/m", "property": "relaxed structure and formation energy", "method": {"name": "r²SCAN+U (U = 1 eV on Ce)", "program": "dft", "known_error": "On oxides and halides of Ce and uranium in our tests, it missed measured formation enthalpies by 0.04 eV per atom on average."}, "notes": ["A learned potential took the relaxation's first steps, and DFT finished it. No distortion of lower symmetry was looked for, except any that an order of spins or orbitals brings, so the crystal may be unstable against one.", "The hull is built from a list of measured and predicted phases of these elements, in the same method. Most of those were relaxed by a learned potential and then loosely by DFT, which in a few left the potential's cell as it was.", "The energies of the metals with a U, and of O₂, F₂ and Cl₂, each have a shift that is fitted to measured formation enthalpies.", "A label such as Rb1 counts that element's sites, in the structure's order.", "The formation energy is relative to bcc Rb, Ce's fitted energy and Cl₂'s fitted energy.", "Our list of phases has no other structure of this formula, so none was compared.", "The electrons with a U may settle in several states, and this is the lowest that a search found in this cell. The moment on Ce is the spin alone, without the orbital moment, which opposes the spin and is usually larger.", "r²SCAN+U can choose the wrong magnetic order, or give one to a crystal that really has none."], "caution": "Some of these results are doubtful; see the notes after them.", "values": {"formation_energy_eV_per_atom": -2.319, "energy_above_hull_meV_per_atom": 58, "band_gap_eV": 0.0, "states_at_fermi_level_per_eV_per_atom": 0.58, "unenhanced_sommerfeld_coefficient_mJ_per_K2_per_mol_of_atoms": 1.37, "density_g_per_cm3": 2.99, "volume_Å3_per_atom": 33.13, "magnetic_order": "ferromagnetic", "kind_of_order_is_decided_in_this_method": false, "net_moment_μB_per_formula_unit": 1.0, "dimensions_of_bonding": 3, "is_polar": false, "nearest_neighbours_Å": {"Ce–Cl": 2.73, "Rb–Cl": 3.18}, "neighbours": {"Rb1": "6 Cl (4 at 3.19 and 2 at 3.25 Å)", "Rb2": "10 Cl (6 at 3.25 to 3.43 and 4 at 3.98 to 4.00 Å) and 1 Rb at 3.97 Å", "Rb3": "6 Cl at 3.18 to 3.75 Å", "Ce": "8 Cl at 2.73 to 2.98 Å", "Cl1": "2 Ce at 2.94 Å (116° apart) and 2 Rb at 3.25 and 3.27 Å", "Cl2": "2 Ce at 2.98 Å (116° apart) and 3 Rb (1 at 3.29, 1 at 3.43 and 1 at 3.48 Å)", "Cl3": "1 Ce at 2.75 Å and 4 Rb (2 at 3.19 to 3.29 and 2 at 3.75 to 4.00 Å)", "Cl4": "1 Ce at 2.73 Å and 3 Rb (1 at 3.18, 1 at 3.25 and 1 at 3.98 Å)"}, "lowest_mixture_of_other_formulas": [{"formula": "Rb2CeCl6", "space_group": "P-3m1", "share_of_atoms": 0.474, "formation_energy_eV_per_atom": -2.28, "structure_is_by_analogy": true}, {"formula": "Rb2CeCl5", "space_group": "Pnma", "share_of_atoms": 0.421, "formation_energy_eV_per_atom": -2.529, "structure_is_from": "the Materials Project"}, {"formula": "RbCl", "space_group": "Fm-3m", "share_of_atoms": 0.105, "formation_energy_eV_per_atom": -2.213, "structure_is_from": "the Materials Project"}], "energy_above_that_mixture_meV_per_atom": 58}, "structure": {"cell": {"a": 15.877, "b": 10.019, "c": 8.098, "beta": 102.24}, "sites": [["Rb", "2a", 0, 0, 0], ["Rb", "4i", 0.2485, 0, 0.4967], ["Rb", "4i", 0.363, 0, 0.9827], ["Ce", "4h", 0, 0.2487, 0.5], ["Cl", "4i", 0.0767, 0, 0.6582], ["Cl", "4i", 0.465, 0, 0.6694], ["Cl", "8j", 0.1043, 0.2013, 0.2749], ["Cl", "8j", 0.1527, 0.3022, 0.7177]], "relaxed_in": "r²SCAN+U (U = 1 eV on Ce)", "before_relaxation": {"source": "a calculated one from the Alexandria database", "space_group": "C2/m", "cell": {"a": 16.028, "b": 10.166, "c": 8.167, "beta": 102.04}, "sites": [["Rb", "2a", 0, 0, 0], ["Rb", "4i", 0.2472, 0, 0.4884], ["Rb", "4i", 0.3662, 0, 0.9884], ["Ce", "4h", 0, 0.2479, 0.5], ["Cl", "4i", 0.0768, 0, 0.6557], ["Cl", "4i", 0.4633, 0, 0.6669], ["Cl", "8j", 0.1019, 0.2019, 0.2739], ["Cl", "8j", 0.1506, 0.3005, 0.7174]]}}, "notes_on_the_results": {"notes": ["The states at the Fermi level are averaged over about 0.1 eV. Its bands overlap so little that this average may be what gives it most of them, so they and the Sommerfeld coefficient are only rough.", "Through its 8 Cl, Ce shares edges with 2 Ce. That count leaves out Rb.", "The magnetic order is undecided, since the lowest states are too close to rank with confidence.", "Occupations of the f shells' natural orbitals, out of 1 for each spin, with U = 1 eV on Ce: Ce, majority 0.52, 0.08, 0.06, 0.03 × 2, 0.02 × 2 and minority 0.06, 0.04, 0.03 × 2, 0.02 × 2, 0.01.", "Any gap is under 0.05 eV, as the valence and conduction bands touch or nearly do. They are at most 0.02 eV apart.", "The crystal comes out as a metal with its U, which suits insulators: a U favours moments, and an order of charges or orbitals that would open a gap can be missed."]}, "run_times": {"relaxation_and_ground_state": ["The learned potential PET-MAD, first guess at the structure, which DFT may not use (19 atoms): 8 s on 4 vCPUs (AMD EPYC).", "r²SCAN+U single point, 5 runs (19 atoms): from 33 s (9 k-points, spin-polarised, light settings) to 1.9 min (18 k-points, spin-polarised) on 4 vCPUs (Intel Xeon), summing to 5.7 min.", "r²SCAN+U single point, 17 runs (spin-polarised): from 24 s (19 atoms, 30 k-points, light settings) to 6.8 min (38 atoms, 72 k-points) on 16 vCPUs, summing to 22 min.", "r²SCAN+U search for the lowest filling of the orbitals, 2 runs (19 atoms, 6 k-points, spin-polarised, light settings): 41 s to 4.2 min each on 4 vCPUs (Intel Xeon).", "r²SCAN+U relaxation (19 atoms, 64 k-points, spin-polarised, 5 steps): 4.0 min on 16 vCPUs (Intel Xeon).", "r²SCAN+U single point with band energies, 2 runs (19 atoms, 144 k-points, spin-polarised): 87 s (bands at 31 k-points) and 2.9 min (bands at 125 k-points) on 16 vCPUs (Intel Xeon).", "Together these used 8.7 vCPU-hours."]}}